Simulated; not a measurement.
{"formula": "Lu", "space_group": "P6_3/mmc", "property": "sound speeds, the Debye temperature, and rough estimates of the thermal conductivity", "method": {"name": "Christoffel's equation for sound, starting from the crystal as relaxed in optB88-vdW", "program": "VASP 6.6.1", "run_in": "optB88-vdW", "by_quantity": ["Debye temperature, longitudinal speed of sound, transverse speed of sound: optB88-vdW, from the elastic constants"], "in_general": "The elastic constants, from strained cells in the ground state's own method, give the speeds and the Debye temperature. Cahill's model gives the conductivity of a glass, and Slack's formula a rough one for the crystal, with no scattering calculated and the anharmonicity guessed from Poisson's ratio. In our test on 51 measured crystals, with r²SCAN's elastic constants, Slack's was typically off by a factor of 2.6, either way. The ground state's own program gives the stresses. Our own scripts fit the elastic constants to them, and apply the published formulas."}, "structure": {"cell": {"a": 3.473, "c": 5.389}, "sites": [["Lu", "2c", "1/3", "2/3", 0.25]], "relaxed_in": "optB88-vdW", "starting_structure": "a measured one from the Crystallography Open Database"}, "values": {"longitudinal_sound_speed_of_a_polycrystal_in_km/s": 3.03, "shear_sound_speed_of_a_polycrystal_in_km/s": 1.81, "Debye_mean_of_the_sound_speeds_in_km/s": 2.0, "highest_sound_speed_in_any_direction_in_km/s": 3.12, "lowest_sound_speed_in_any_direction_in_km/s": 1.77, "acoustic_impedance_of_a_polycrystal_in_MRayl": 31.3, "Debye_temperature_from_the_elastic_constants_in_K": 196, "least_lattice_thermal_conductivity_at_300_K_by_Cahill's_model_in_W/(m_K)": 0.39, "lattice_thermal_conductivity_at_300_K_by_Slack's_formula_in_W/(m_K)": null}, "notes_on_the_results": {"notes": ["Sound, from the elastic constants by VASP's optB88-vdW: in a polycrystal 3.03 km/s lengthwise and 1.81 in shear, from a bulk modulus of 50.0 GPa, a shear modulus of 33.7 GPa and a density of 10.32 g/cm³. Its acoustic impedance is 31.3 MRayl.", "The three waves' speeds in km/s are 3.04, 1.79 and 1.77 along a; 3.12, 1.77 and 1.77 along c. Over all directions they range from 1.77 to 3.12.", "Debye temperature: 196 K, from a mean speed of 2.00 km/s, which is over the single crystal's directions and weights the slowest waves most.", "Cahill's model gives 0.39 W/(m K) at 300 K for the conductivity that its lattice would have as a glass, which is roughly the least that it could have.", "In optB88-vdW it is a metal, whose electrons carry and scatter heat, so Slack's estimate is left out."]}, "run_times": {"this_calculation": ["The learned potential PET-OMat, finite-difference Hessian to precondition DFT's relaxation, 4 runs (2 atoms): 1 to 12 s each on 4 vCPUs (Intel Xeon), summing to 25 s.", "VASP, optB88-vdW relaxation in a fixed cell for the elastic constants, 4 runs (2 atoms, 8,640 k-points): from 94 s (1 step) to 19 min (2 steps) on 16 vCPUs, summing to 40 min.", "Together these used 11 vCPU-hours."]}}